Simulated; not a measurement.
{"material": "In₀.₆₈₇₅Ga₀.₃₁₂₅As₀.₆₈₇₅Sb₀.₃₁₂₅/CdSe on InAs(110)", "family": "junctions between semiconductors of different families", "design": {"substrate": "InAs", "face": "110", "first": "In0.6875Ga0.3125As0.6875Sb0.3125", "second": "CdSe"}, "junction": "In₀.₆₈₇₅Ga₀.₃₁₂₅As₀.₆₈₇₅Sb₀.₃₁₂₅/CdSe on InAs(110)", "substrate": "InAs", "face": "110", "method": "VASP. Each layer is strained to the substrate's lattice and relaxed in r²SCAN+rVV10. Its band edges are HSE06's, plus the shift that spin–orbit coupling gives the valence edge in r²SCAN. A superlattice of the two, relaxed in r²SCAN, lines them up. An alloy's conduction edge is the centre of its lowest unfolded valley. Its valence edge comes from the centre of its cell's three top levels, split again by the standard three-band formula, with its parents' calculated splitting under this strain and the cell's own strength of spin–orbit coupling.", "check_against_measurements": {"summary": "Against 14 measured junctions between families, the barrier for holes missed by 0.38 eV on average and by up to 0.75. Ten have germanium or its tin alloy as one side, six of them from one laboratory, and all ten steps came out too large in size. Only two join a III–V to a II–VI, and both came out about 0.2 eV too small. The other two, with silicon and copper chloride, came out 0.6 eV too small, and silicon-rich layers were left out of these rules after that was seen. Ten were measured on (001), where the offset depends on the interface's make-up, and all were calculated on (110). Barriers for electrons missed by 0.34 on average, their changes were no better than predicting none, and the gaps weren't scored.", "properties": {"barrier for holes": {"bar": "missed, with values 0.38 eV off on average against a bar of 0.34, though its error in a change is 0.17 where predicting no change has 0.49", "least_change_taken_as_resolved": "0.65 eV"}}, "failed": {"barrier for electrons": "an error in a change of 0.34 eV, against a bar of 0.17 and 0.33 for predicting no change"}}, "limits": "The atoms are at rest and the interfaces abrupt. Each layer is taken as coherent and uniform, whether or not it could be grown so. This method's gaps are mostly too small, by up to about 0.3 eV in cubic III–V compounds, 0.5 in cubic II–VI ones and 0.9 in ZnO, so it can close a narrow gap that is really open. Real interfaces between families mix and dope each other, which is left out. Against the centre of the top levels in cells of 256 atoms, in r²SCAN without spin–orbit coupling, an alloy's valence edge was mostly within 0.04 eV, but up to 0.12 too low in alloys of very unlike anions, whose highest, partly localised level lay up to 0.18 above it. The small cell also mixes the valleys, so the conduction edge can lie 0.3 eV above the cell's lowest level, and is then uncertain by about 0.1.", "definition": "A barrier is the step in energy that a carrier meets in passing from the first layer into the second, as the mean of the superlattice's two interfaces. For electrons it is the second layer's conduction edge less the first's, and for holes the first layer's valence edge less the second's.", "barriers_eV": {"HSE06": {"electrons": 0.11, "holes": 1.045}, "HSE06 with spin–orbit coupling": {"electrons": 0.11, "holes": 1.09}}, "alignment_as_calculated": "of type I, with both carriers in the first layer, though its smaller barrier is near enough to zero for the method's error to change the type", "first_layer": {"material": "In0.6875Ga0.3125As0.6875Sb0.3125", "cell": "one special quasirandom structure of 32 atoms", "unstrained_a_by_Vegards_law_A": 6.09, "mean_strain_in_plane_percent": -0.07, "strain_along_growth_axis_percent": 0.07, "mean_tensile_stress_in_plane_GPa": -0.1, "mean_bond_lengths_A": {"Ga–As": 2.494, "Ga–Sb": 2.66, "In–As": 2.644, "In–Sb": 2.77}, "band_gap_eV": {"HSE06": 0.34, "HSE06 with spin–orbit coupling": 0.182}, "HSE06_valleys_above_conduction_edge_eV": {"Γ": [0.0], "L": [0.91, 0.94, 0.91, 0.91], "Δ": [1.56, 1.56, 1.44], "X": [1.56, 1.56, 1.44]}, "splitting_of_top_two_valence_bands_from_its_parents_under_this_strain_eV": 0.005, "small_cells_own_highest_level_above_the_valence_edge_eV": 0.055, "structure_before_relaxing": {"cell_A": [[8.607, 0.0, 0.0], [0.0, 12.172, 0.0], [0.0, 0.0, 8.616]], "symbols": ["In", "As", "In", "As", "Ga", "As", "In", "As", "In", "As", "Ga", "As", "In", "As", "In", "As", "In", "Sb", "In", "Sb", "In", "As", "In", "Sb", "In", "Sb", "Ga", "Sb", "Ga", "As", "Ga", "As"], "positions_A": [[0.0, 0.0, 1.077], [0.0, 1.522, 3.231], [2.152, 3.043, 3.231], [2.152, 4.564, 1.077], [0.0, 0.0, 5.385], [0.0, 1.522, 7.539], [2.152, 3.043, 7.539], [2.152, 4.564, 5.385], [0.0, 6.086, 1.077], [0.0, 7.608, 3.231], [2.152, 9.129, 3.231], [2.152, 10.65, 1.077], [0.0, 6.086, 5.385], [0.0, 7.608, 7.539], [2.152, 9.129, 7.539], [2.152, 10.65, 5.385], [4.303, 0.0, 1.077], [4.303, 1.522, 3.231], [6.455, 3.043, 3.231], [6.455, 4.564, 1.077], [4.303, 0.0, 5.385], [4.303, 1.522, 7.539], [6.455, 3.043, 7.539], [6.455, 4.564, 5.385], [4.303, 6.086, 1.077], [4.303, 7.608, 3.231], [6.455, 9.129, 3.231], [6.455, 10.65, 1.077], [4.303, 6.086, 5.385], [4.303, 7.608, 7.539], [6.455, 9.129, 7.539], [6.455, 10.65, 5.385]]}, "structure_after_relaxing": {"cell_A": [[8.607, 0.0, 0.0], [0.0, 12.172, 0.0], [0.0, 0.0, 8.618]], "symbols": ["In", "As", "In", "As", "Ga", "As", "In", "As", "In", "As", "Ga", "As", "In", "As", "In", "As", "In", "Sb", "In", "Sb", "In", "As", "In", "Sb", "In", "Sb", "Ga", "Sb", "Ga", "As", "Ga", "As"], "positions_A": [[0.074, 0.008, 1.088], [0.071, 1.406, 3.372], [2.072, 3.175, 3.288], [2.103, 4.602, 1.044], [0.019, -0.088, 5.393], [0.058, 1.371, 7.414], [2.123, 3.05, 7.492], [2.216, 4.717, 5.434], [0.06, 6.266, 1.081], [0.04, 7.799, 3.253], [2.059, 9.241, 3.269], [2.109, 10.53, 1.151], [0.079, 6.24, 5.386], [-0.06, 7.721, 7.524], [2.134, 9.154, 7.506], [2.029, 10.638, 5.316], [4.2, -0.104, 1.001], [4.263, 1.482, 3.244], [6.575, 2.95, 3.283], [6.504, 4.542, 1.047], [4.305, -0.188, 5.438], [4.233, 1.433, 7.507], [6.469, 2.825, 7.493], [6.384, 4.673, 5.421], [4.241, 6.159, 0.999], [4.266, 7.738, 3.342], [6.553, 9.143, 3.353], [6.466, 10.474, 1.046], [4.213, 6.164, 5.462], [4.359, 7.669, 7.421], [6.48, 9.049, 7.414], [6.583, 10.57, 5.412]]}}, "second_layer": {"material": "CdSe", "cell": "four atoms", "unstrained_a_by_Vegards_law_A": 6.115, "mean_strain_in_plane_percent": -0.47, "strain_along_growth_axis_percent": 0.54, "mean_tensile_stress_in_plane_GPa": -0.4, "mean_bond_lengths_A": {"Cd–Se": 2.644}, "band_gap_eV": {"HSE06": 1.495, "HSE06 with spin–orbit coupling": 1.382}, "HSE06_valleys_above_conduction_edge_eV": {"Γ": [-0.0], "L": [1.88, 1.88, 1.82, 1.82], "X": [2.46, 2.46, 2.44], "Δ": [2.57, 2.57, 2.55]}, "r2SCAN_splitting_of_top_two_valence_bands_eV": 0.028, "structure_before_relaxing": {"cell_A": [[4.303, 0.0, 0.0], [0.0, 6.086, 0.0], [0.0, 0.0, 4.336]], "symbols": ["Cd", "Se", "Cd", "Se"], "positions_A": [[0.0, 0.0, 1.084], [0.0, 1.522, 3.252], [2.152, 3.043, 3.252], [2.152, 4.564, 1.084]]}, "structure_after_relaxing": {"cell_A": [[4.303, 0.0, 0.0], [0.0, 6.086, 0.0], [0.0, 0.0, 4.347]], "symbols": ["Cd", "Se", "Cd", "Se"], "positions_A": [[0.0, 0.007, 1.087], [-0.0, 1.515, 3.26], [2.152, 3.05, 3.26], [2.152, 4.558, 1.087]]}}, "superlattice_before_relaxing": {"cell_A": [[8.607, 0.0, 0.0], [0.0, 12.172, 0.0], [0.0, 0.0, 34.626]], "symbols": ["In", "As", "In", "As", "Ga", "As", "In", "As", "In", "As", "Ga", "As", "In", "As", "In", "As", "In", "Sb", "In", "Sb", "In", "As", "In", "Sb", "In", "Sb", "Ga", "Sb", "Ga", "As", "Ga", "As", "In", "As", "In", "As", "Ga", "As", "In", "As", "In", "As", "Ga", "As", "In", "As", "In", "As", "In", "Sb", "In", "Sb", "In", "As", "In", "Sb", "In", "Sb", "Ga", "Sb", "Ga", "As", "Ga", "As", "Cd", "Se", "Cd", "Se", "Cd", "Se", "Cd", "Se", "Cd", "Se", "Cd", "Se", "Cd", "Se", "Cd", "Se", "Cd", "Se", "Cd", "Se", "Cd", "Se", "Cd", "Se", "Cd", "Se", "Cd", "Se", "Cd", "Se", "Cd", "Se", "Cd", "Se", "Cd", "Se", "Cd", "Se", "Cd", "Se", "Cd", "Se", "Cd", "Se", "Cd", "Se", "Cd", "Se", "Cd", "Se", "Cd", "Se", "Cd", "Se", "Cd", "Se", "Cd", "Se", "Cd", "Se", "Cd", "Se", "Cd", "Se"], "positions_A": [[0.074, 0.008, 1.088], [0.071, 1.406, 3.372], [2.072, 3.175, 3.288], [2.103, 4.602, 1.044], [0.019, 12.084, 5.393], [0.058, 1.371, 7.414], [2.123, 3.05, 7.492], [2.216, 4.717, 5.434], [0.06, 6.266, 1.081], [0.04, 7.799, 3.253], [2.059, 9.241, 3.269], [2.109, 10.53, 1.151], [0.079, 6.24, 5.386], [8.547, 7.721, 7.524], [2.134, 9.154, 7.506], [2.029, 10.638, 5.316], [4.2, 12.068, 1.001], [4.263, 1.482, 3.244], [6.575, 2.95, 3.283], [6.504, 4.542, 1.047], [4.305, 11.984, 5.438], [4.233, 1.433, 7.507], [6.469, 2.825, 7.493], [6.384, 4.673, 5.421], [4.241, 6.159, 0.999], [4.266, 7.738, 3.342], [6.553, 9.143, 3.353], [6.466, 10.474, 1.046], [4.213, 6.164, 5.462], [4.359, 7.669, 7.421], [6.48, 9.049, 7.414], [6.583, 10.57, 5.412], [0.074, 0.008, 9.706], [0.071, 1.406, 11.99], [2.072, 3.175, 11.907], [2.103, 4.602, 9.662], [0.019, 12.084, 14.011], [0.058, 1.371, 16.033], [2.123, 3.05, 16.11], [2.216, 4.717, 14.053], [0.06, 6.266, 9.7], [0.04, 7.799, 11.871], [2.059, 9.241, 11.887], [2.109, 10.53, 9.769], [0.079, 6.24, 14.005], [8.547, 7.721, 16.143], [2.134, 9.154, 16.124], [2.029, 10.638, 13.935], [4.2, 12.068, 9.62], [4.263, 1.482, 11.862], [6.575, 2.95, 11.901], [6.504, 4.542, 9.666], [4.305, 11.984, 14.057], [4.233, 1.433, 16.125], [6.469, 2.825, 16.111], [6.384, 4.673, 14.039], [4.241, 6.159, 9.617], [4.266, 7.738, 11.96], [6.553, 9.143, 11.972], [6.466, 10.474, 9.665], [4.213, 6.164, 14.081], [4.359, 7.669, 16.04], [6.48, 9.049, 16.032], [6.583, 10.57, 14.03], [8.607, 0.007, 18.324], [8.607, 1.515, 20.497], [2.152, 3.05, 20.497], [2.152, 4.558, 18.324], [8.607, 0.007, 22.671], [8.607, 1.515, 24.845], [2.152, 3.05, 24.845], [2.152, 4.558, 22.671], [8.607, 0.007, 27.018], [8.607, 1.515, 29.192], [2.152, 3.05, 29.192], [2.152, 4.558, 27.018], [8.607, 0.007, 31.366], [8.607, 1.515, 33.539], [2.152, 3.05, 33.539], [2.152, 4.558, 31.366], [8.607, 6.093, 18.324], [8.607, 7.601, 20.497], [2.152, 9.136, 20.497], [2.152, 10.644, 18.324], [8.607, 6.093, 22.671], [8.607, 7.601, 24.845], [2.152, 9.136, 24.845], [2.152, 10.644, 22.671], [8.607, 6.093, 27.018], [8.607, 7.601, 29.192], [2.152, 9.136, 29.192], [2.152, 10.644, 27.018], [8.607, 6.093, 31.366], [8.607, 7.601, 33.539], [2.152, 9.136, 33.539], [2.152, 10.644, 31.366], [4.303, 0.007, 18.324], [4.303, 1.515, 20.497], [6.455, 3.05, 20.497], [6.455, 4.558, 18.324], [4.303, 0.007, 22.671], [4.303, 1.515, 24.845], [6.455, 3.05, 24.845], [6.455, 4.558, 22.671], [4.303, 0.007, 27.018], [4.303, 1.515, 29.192], [6.455, 3.05, 29.192], [6.455, 4.558, 27.018], [4.303, 0.007, 31.366], [4.303, 1.515, 33.539], [6.455, 3.05, 33.539], [6.455, 4.558, 31.366], [4.303, 6.093, 18.324], [4.303, 7.601, 20.497], [6.455, 9.136, 20.497], [6.455, 10.644, 18.324], [4.303, 6.093, 22.671], [4.303, 7.601, 24.845], [6.455, 9.136, 24.845], [6.455, 10.644, 22.671], [4.303, 6.093, 27.018], [4.303, 7.601, 29.192], [6.455, 9.136, 29.192], [6.455, 10.644, 27.018], [4.303, 6.093, 31.366], [4.303, 7.601, 33.539], [6.455, 9.136, 33.539], [6.455, 10.644, 31.366]]}, "superlattice_after_relaxing": {"cell_A": [[8.607, 0.0, 0.0], [0.0, 12.172, 0.0], [0.0, 0.0, 34.626]], "symbols": ["In", "As", "In", "As", "Ga", "As", "In", "As", "In", "As", "Ga", "As", "In", "As", "In", "As", "In", "Sb", "In", "Sb", "In", "As", "In", "Sb", "In", "Sb", "Ga", "Sb", "Ga", "As", "Ga", "As", "In", "As", "In", "As", "Ga", "As", "In", "As", "In", "As", "Ga", "As", "In", "As", "In", "As", "In", "Sb", "In", "Sb", "In", "As", "In", "Sb", "In", "Sb", "Ga", "Sb", "Ga", "As", "Ga", "As", "Cd", "Se", "Cd", "Se", "Cd", "Se", "Cd", "Se", "Cd", "Se", "Cd", "Se", "Cd", "Se", "Cd", "Se", "Cd", "Se", "Cd", "Se", "Cd", "Se", "Cd", "Se", "Cd", "Se", "Cd", "Se", "Cd", "Se", "Cd", "Se", "Cd", "Se", "Cd", "Se", "Cd", "Se", "Cd", "Se", "Cd", "Se", "Cd", "Se", "Cd", "Se", "Cd", "Se", "Cd", "Se", "Cd", "Se", "Cd", "Se", "Cd", "Se", "Cd", "Se", "Cd", "Se", "Cd", "Se", "Cd", "Se"], "positions_A": [[0.076, 0.081, 1.268], [0.066, 1.566, 3.46], [2.076, 3.309, 3.369], [2.08, 4.676, 1.121], [0.012, 12.217, 5.456], [0.056, 1.509, 7.462], [2.13, 3.172, 7.548], [2.218, 4.849, 5.505], [0.06, 6.329, 1.176], [0.039, 7.936, 3.289], [2.059, 9.387, 3.311], [2.09, 10.602, 1.168], [0.07, 6.358, 5.417], [8.546, 7.844, 7.556], [2.137, 9.277, 7.546], [2.028, 10.773, 5.363], [4.197, 12.109, 1.059], [4.265, 1.62, 3.236], [6.574, 3.109, 3.228], [6.506, 4.635, 0.935], [4.306, 12.126, 5.449], [4.24, 1.562, 7.533], [6.469, 2.966, 7.518], [6.375, 4.788, 5.417], [4.221, 6.161, 1.176], [4.265, 7.881, 3.403], [6.552, 9.283, 3.453], [6.486, 10.579, 1.168], [4.215, 6.296, 5.513], [4.363, 7.794, 7.47], [6.479, 9.177, 7.485], [6.579, 10.702, 5.497], [0.069, 0.136, 9.736], [0.081, 1.541, 12.001], [2.08, 3.317, 11.951], [2.102, 4.731, 9.707], [0.007, 12.234, 14.017], [0.025, 1.475, 16.035], [2.154, 3.042, 16.037], [2.217, 4.856, 14.105], [0.053, 6.386, 9.732], [0.051, 7.926, 11.9], [2.062, 9.384, 11.917], [2.111, 10.667, 9.799], [0.082, 6.405, 14.059], [8.52, 7.794, 16.255], [2.138, 9.17, 16.074], [2.024, 10.771, 13.971], [4.204, 12.205, 9.655], [4.262, 1.606, 11.913], [6.578, 3.074, 11.979], [6.499, 4.657, 9.723], [4.313, 12.113, 14.12], [4.281, 1.512, 16.219], [6.46, 2.952, 16.162], [6.396, 4.823, 14.116], [4.241, 6.279, 9.656], [4.261, 7.864, 11.986], [6.555, 9.254, 12.015], [6.465, 10.603, 9.726], [4.222, 6.308, 14.115], [4.392, 7.763, 16.092], [6.484, 9.155, 16.019], [6.588, 10.7, 14.053], [8.596, -0.06, 18.153], [8.609, 1.366, 20.41], [2.146, 2.926, 20.414], [2.156, 4.513, 18.261], [8.61, -0.12, 22.607], [8.613, 1.37, 24.8], [2.149, 2.925, 24.792], [2.15, 4.42, 22.606], [8.609, -0.125, 26.99], [8.605, 1.367, 29.182], [2.148, 2.908, 29.148], [2.151, 4.426, 26.977], [8.617, -0.135, 31.374], [8.66, 1.402, 33.566], [2.131, 3.093, 33.659], [2.157, 4.395, 31.339], [8.576, 6.067, 18.22], [8.601, 7.468, 20.482], [2.154, 8.978, 20.469], [2.158, 10.567, 18.333], [8.614, 5.967, 22.654], [8.608, 7.48, 24.817], [2.153, 9.012, 24.808], [2.151, 10.51, 22.629], [8.612, 5.974, 26.991], [8.601, 7.471, 29.172], [2.15, 8.997, 29.17], [2.149, 10.504, 26.993], [8.616, 5.915, 31.318], [8.656, 7.529, 33.434], [2.142, 9.153, 33.621], [2.155, 10.511, 31.341], [4.313, -0.049, 18.292], [4.303, 1.392, 20.507], [6.464, 2.906, 20.511], [6.45, 4.457, 18.358], [4.303, -0.133, 22.663], [4.301, 1.385, 24.822], [6.461, 2.907, 24.804], [6.46, 4.437, 22.653], [4.302, -0.139, 26.982], [4.305, 1.382, 29.143], [6.46, 2.91, 29.095], [6.457, 4.442, 26.953], [4.29, -0.122, 31.312], [4.238, 1.422, 33.479], [6.462, 2.904, 33.433], [6.444, 4.416, 31.257], [4.337, 6.11, 18.14], [4.31, 7.459, 20.441], [6.454, 9.003, 20.377], [6.442, 10.493, 18.142], [4.3, 5.964, 22.625], [4.303, 7.474, 24.8], [6.455, 9.015, 24.758], [6.458, 10.51, 22.566], [4.3, 5.973, 26.984], [4.307, 7.472, 29.169], [6.455, 9.02, 29.147], [6.458, 10.504, 26.954], [4.288, 5.951, 31.341], [4.251, 7.516, 33.497], [6.459, 9.015, 33.527], [6.448, 10.522, 31.332]]}, "run_times": ["r²SCAN+rVV10 relaxation of a strained layer in VASP, 2 runs (4 to 32 atoms): 111 to 3,342 s each on 16 vCPUs (AMD EPYC).", "r²SCAN and HSE06 levels of a strained layer in VASP, 2 runs (4 to 32 atoms): 112 to 2,278 s each on 16 vCPUs (AMD EPYC, Intel Xeon).", "r²SCAN levels of a strained layer, without and with spin–orbit coupling, in VASP, 2 runs (4 to 32 atoms): 41 to 1,298 s each on 16 vCPUs (AMD EPYC).", "r²SCAN relaxation of the superlattice in VASP, 2 runs (128 atoms): 3,276 to 4,628 s each on 60 vCPUs (Intel Xeon)."]}